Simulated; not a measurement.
{"formula": "Li3CrNp2Se6", "space_group": "C2/m", "property": "magnetic ground state among collinear orders", "method": {"name": "r²SCAN", "program": "dft", "known_error": "On compounds of Ce, Yb and the actinides in our tests, it told rightly whether a magnet has a net moment or is an antiferromagnet in 29 of 41, and gave moments to 30 of 43 that have no magnetic order."}, "notes": ["The moments are spins alone, and a site's is that within a sphere whose radius is about 0.4 of its atom's shortest bond.", "A label such as Se1 counts that element's sites, in the structure's order.", "The values with spin–orbit coupling rest on a further run, with no atom moved and the spins started along c. All the others leave it out. A small change in an actinide's spin doesn't show that the coupling matters little.", "A partly filled 5f shell has several states in r²SCAN, and a calculation can end in one that is up to 0.1 eV per atom above the lowest, with another gap and another ranking of the magnetic orders.", "The moments on neptunium are the spins alone, without the orbital moment, which opposes the spin and is usually as large or larger. The real moments on neptunium, and their order, may be quite different, or they may vanish.", "r²SCAN puts the filled 5f levels of neptunium too high and the empty ones too low, so the real gap may be much wider than r²SCAN's.", "With spin–orbit coupling a gap in r²SCAN is usually too narrow, so it needn't be nearer the real one than the gap without."], "caution": "Some of these results are doubtful; see the notes after them.", "values": {"magnetic_order": "ferromagnetic", "kind_of_order_is_decided_in_this_method": false, "net_moment_μB_per_formula_unit": 11.0, "magnetisation_T": 0.47, "site_moments_μB": {"Cr": 3.14, "Np": 3.69, "Se1": -0.06, "Se2": -0.07}, "with_spin_orbit": {"sizes_of_spin_moments_μB": {"Cr": 3.17, "Np": 3.53}, "net_spin_moment_μB_per_formula_unit": 10.76}, "without_it_on_the_same_k_points": {"sizes_of_spin_moments_μB": {"Cr": 3.14, "Np": 3.69}, "net_spin_moment_μB_per_formula_unit": 11.0}, "list_of_orders_from_another_structure_or_filling": [{"order": "spins opposed in half of the Np–Np pairs at 4.01 Å, 1/3 of the Cr–Np pairs at 4.04 Å and none of the Cr–Cr pairs at 6.81 Å", "energy_meV_per_magnetic_atom": -86}, {"order": "spins opposed in half of the Np–Np pairs at 4.01 Å, 1/3 of the Cr–Np pairs at 4.04 Å and all of the Cr–Cr pairs at 6.81 Å", "energy_meV_per_magnetic_atom": -85}, {"order": "spins opposed in all of the Np–Np pairs at 4.01 Å, 1/3 of the Cr–Np pairs at 4.04 Å and none of the Cr–Cr pairs at 6.81 Å", "energy_meV_per_magnetic_atom": -82}, {"order": "Cr opposed to Np (spins opposed in none of the Np–Np pairs at 4.01 Å, all of the Cr–Np pairs at 4.04 Å and none of the Cr–Cr pairs at 6.81 Å)", "energy_meV_per_magnetic_atom": -69}, {"order": "parallel spins", "energy_meV_per_magnetic_atom": 0}]}, "structure": {"cell": {"a": 7.038, "b": 12.084, "c": 6.82, "beta": 109.13}, "sites": [["Li", "2a", 0, 0, 0], ["Li", "4g", 0, 0.3534, 0], ["Cr", "2d", 0, 0.5, 0.5], ["Np", "4h", 0, 0.1717, 0.5], ["Se", "4i", 0.2735, 0, 0.737], ["Se", "8j", 0.2345, 0.3492, 0.7497]], "relaxed_in": "r²SCAN", "starting_structure": "a calculated one from the Alexandria database"}, "ground_state": {"method": "r²SCAN", "program": "dft", "energy_above_hull_meV_per_atom": 51}, "notes_on_the_results": {"notes": ["Opposed spins lay about as low or lower in the rougher runs, and that order may not have been relaxed in the structure by which parallel spins then gained, so the kind of order isn't decided.", "By their coarse meshes of k-points, the list's energies can be several meV off.", "This is the lowest state found from 13 collinear starts. The list's distances and energies, per Cr or Np atom, are from rougher runs with fewer k-points, on the structure to which parallel spins first relaxed. With the two compared states relaxed and with the full k-points, the best other state lies 10.3 meV per Cr or Np atom higher. The gap depends on the magnetic order: on the k-points of the final runs in r²SCAN, an order with opposed spins at +10.3 meV per Cr or Np atom has a gap about 0.3 eV wider than the given order's. The list leaves out further states, from −82 up.", "Parallel spins gain 116 meV per Cr or Np atom by a distortion that changes the crystal's symmetry, to which an opposed order led, and the comparison allows for that. Much of that gain may come from another filling of the f orbitals, and not from the atoms' moves.", "The list is from before parallel spins gained 116 meV per Cr or Np atom, so its differences hold much of that gain, and aren't couplings of the spins."]}}